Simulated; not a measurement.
{"material": "amorphous SiO₂/largely crystalline HfO₂ with an oxide layer of 75% Ti and 25% Pr", "family": "dipole layers between amorphous silica and largely crystalline hafnia", "design": {"dopant": "Ti", "codopant": "Pr", "share": 25}, "added_cations_1e14_per_cm2": {"Pr": 1.81, "Ti": 5.44}, "method": "Learned potentials made this structure. NEP89 quenched the two films, and PET-MAD relaxed them, and then, with every mass set to 25 u, melted the middle of the stack at 5000 K, held it at 3200 K for 4.5 ps, cooled it to 1400 K in 9 ps and then to 100 K, and relaxed it. r²SCAN in our DFT code at 500 eV (PAW, Γ point, dipole correction) then relaxed it for up to 12 steps, towards 0.12 eV/Å. Atoms tagged 0 stayed where the potentials put them, and those tagged 2 moved as one body. The undoped stacks' and crystalline oxides' values were calculated beforehand in our DFT code, with the same PAW files. A threshold shift is the vacuum step of a blank, which is the same stack with a layer of HfO₂, less this stack's. The learned potential is poor for open 4f shells, so it melted La in place of Pr, and only the DFT relaxation tells the two apart. There Pr is trivalent, with its 4f electrons held in the core, so their levels are left out of the gap.", "check_against_measurements": "This method missed its check: for six elements, differences between mean shifts were 0.32 V off, where 0.25 was allowed and predicting no change gives 0.44. That supports a large change's direction, and not its size. The other quantities are unchecked. No measured shift was compared for Pr. Measured with Ti alone, in other stacks: about +0.25 V for 1 nm of its oxide (Maeng et al., Applied Physics Letters 96, 082905, 2010).", "limits": "There is no silicon channel, gate metal or fixed charge, and the layer was put at the interface by hand. The potentials have no explicit long-range electrostatics. PET-MAD's energies favour large dipoles more than r²SCAN's do, so it probably exaggerates differences between layers. The slab's free faces can set its gap. The melt's height is fixed by an assumed volume for each oxide, which the added thickness mostly repeats.", "note": "This is one small glass. Its step scatters from glass to glass by 0.6 to 1.2 V, depending on the layer, so only the mean of many is a prediction. A state's shares are as our DFT code divides it among the atoms, and another division would give other shares.", "caution": "Some of these results are doubtful; see the notes after them.", "zero_of_the_shifts": "The blank only adds HfO₂ to HfO₂, which should shift nothing, yet its vacuum step lies 0.26 ± 0.05 V from that of the stack with no layer, for an unknown cause. So the zero of these shifts is unsure by about that much, and those from the blank were mostly more negative than the measured ones. This layer's mean shift is negative from the blank and positive from the stack with no layer, so the calculation doesn't show which way it moves a threshold.", "threshold_shift_of_all_cells_V": {"mean": -0.144, "standard_error": 0.068, "cells": 127, "mean_from_the_stack_with_no_layer": 0.122}, "r2SCAN": {"vacuum_step_hafnia_less_silica_eV": -1.442, "slab_gap_eV": 3.229, "highest_filled_state_shares": {"Si": 0.03, "O": 0.96, "Hf": 0.0, "Ti": 0.01, "Pr": 0.0}, "lowest_empty_state_shares": {"Si": 0.0, "O": 0.19, "Hf": 0.03, "Ti": 0.75, "Pr": 0.02}, "threshold_shift_V": 0.038, "largest_force_left_eV_per_angstrom": 0.045, "dopants": {"Pr": {"effective_coordination_number": 4.42, "oxygen_bond_angstrom": 2.385, "share_of_its_oxygens_on_Si": 0.38, "share_of_its_oxygens_on_Hf": 0.25}, "Ti": {"effective_coordination_number": 4.74, "oxygen_bond_angstrom": 1.889, "share_of_its_oxygens_on_Si": 0.31, "share_of_its_oxygens_on_Hf": 0.58}}, "Si_O_Si_bridges": 39, "oxygens_on_one_Si": 17, "O_O_bonds": 0}, "structure_from_the_learned_potentials": {"cell_angstrom": [10.5, 10.5, 29.0], "elements": "Si O Si O O Si Si O Si O O O O Si O Si O O O O Si O Si O O Si Si Si O O O O Si O O Si O O O Si O O O Si O Si O O O O O O O Si Si O O O O O O O Si Si Si O Si O O Si O O O Hf O O O Hf Hf O Hf O O O O O O O O O O Hf O O O Hf O O O Hf O O O O O Hf O O O Hf O Hf O Hf Hf O Hf O O O O O Hf Hf O Hf Hf O O O Hf O Hf Hf O O Hf O O O Hf O Hf Hf O Ti Ti O Ti O O Ti Ti Pr O O Pr O O O O O O Ti O O O", "tags": "00001100011011111111101000011110101011010100110101001100111000000000110012211121221212212221111111212211222122122122121112221111221221122122211111111111111111111111111", "positions_angstrom": [[4.75, 7.036, 8.677], [2.42, 5.132, 5.931], [0.911, 1.338, 6.196], [9.968, 1.146, 5.427], [7.933, 2.086, 12.095], [7.992, 6.312, 9.058], [4.015, 5.354, 6.309], [6.361, 6.863, 8.887], [9.177, 10.267, 5.86], [0.806, 8.703, 10.175], [4.059, 9.571, 11.652], [8.077, 5.046, 8.03], [4.15, 4.323, 12.525], [8.177, 3.248, 13.226], [8.068, 5.623, 10.597], [10.39, 8.355, 11.576], [2.555, 4.88, 10.735], [7.472, 8.293, 13.893], [2.585, 1.213, 11.366], [3.544, 6.983, 12.382], [1.612, 4.814, 9.408], [4.184, 5.686, 7.918], [4.469, 7.999, 11.492], [8.884, 2.545, 8.142], [4.571, 6.675, 5.521], [6.017, 2.934, 6.284], [1.333, 4.062, 6.525], [7.042, 8.602, 15.433], [0.526, 9.426, 12.611], [6.805, 2.012, 17.686], [4.499, 0.713, 9.45], [9.097, 10.41, 7.5], [2.978, 5.406, 12.244], [2.568, 8.235, 5.54], [9.535, 3.95, 12.655], [8.727, 3.839, 7.168], [7.034, 10.219, 12.158], [7.0, 1.154, 9.829], [7.56, 3.459, 6.079], [7.354, 8.662, 12.329], [10.188, 4.301, 6.531], [4.835, 5.498, 14.874], [1.618, 2.688, 5.69], [0.97, 7.788, 8.893], [1.674, 6.383, 8.937], [6.81, 1.132, 11.441], [4.386, 8.223, 7.617], [1.877, 5.326, 13.419], [6.209, 0.022, 7.536], [9.882, 0.89, 9.965], [0.701, 8.116, 7.358], [10.209, 9.089, 5.34], [0.164, 4.391, 10.037], [4.031, 0.647, 11.032], [6.171, 10.5, 5.906], [0.667, 1.459, 7.796], [9.377, 7.164, 9.002], [6.95, 4.283, 13.2], [4.05, 7.487, 10.023], [5.818, 1.536, 5.444], [7.659, 10.104, 5.33], [1.819, 3.884, 8.046], [4.148, 8.184, 5.994], [5.887, 1.155, 8.645], [1.2, 8.951, 6.054], [4.926, 4.071, 5.891], [9.696, 1.158, 8.386], [5.078, 9.391, 5.404], [0.102, 6.749, 11.804], [5.683, 5.991, 16.171], [1.77, 10.483, 6.066], [5.759, 2.565, 7.854], [2.655, 4.304, 16.167], [4.409, 2.462, 23.246], [0.409, 9.466, 21.658], [1.852, 5.924, 18.125], [1.159, 8.768, 17.768], [5.293, 9.392, 19.558], [7.075, 7.712, 22.143], [1.651, 0.592, 19.732], [4.412, 5.961, 23.245], [3.266, 0.713, 23.668], [2.265, 0.493, 16.498], [5.708, 7.711, 23.615], [6.785, 7.743, 20.089], [0.411, 5.964, 21.657], [5.66, 9.465, 21.659], [6.863, 9.439, 18.304], [0.456, 4.212, 23.612], [8.185, 2.462, 21.854], [8.188, 5.963, 21.852], [8.824, 5.074, 17.136], [7.377, 6.195, 18.321], [10.422, 10.1, 15.802], [1.484, 4.159, 19.956], [0.351, 6.027, 19.526], [8.264, 8.094, 16.361], [9.598, 0.792, 19.919], [8.516, 4.213, 23.665], [6.759, 1.679, 15.709], [5.657, 2.464, 21.659], [3.268, 7.713, 23.667], [4.782, 5.768, 17.526], [1.599, 7.738, 20.004], [0.406, 2.461, 21.655], [9.661, 2.461, 23.242], [3.265, 4.213, 23.67], [4.349, 0.745, 19.778], [5.707, 4.211, 23.615], [9.664, 9.462, 23.246], [4.32, 4.265, 19.578], [9.66, 5.961, 23.242], [0.459, 0.714, 23.614], [2.903, 7.695, 17.947], [1.824, 4.213, 22.142], [2.938, 9.463, 21.855], [5.533, 2.501, 19.5], [5.66, 5.962, 21.658], [0.835, 1.572, 14.449], [2.806, 7.394, 15.956], [9.484, 7.706, 19.994], [8.518, 0.714, 23.67], [4.411, 9.463, 23.244], [7.074, 0.713, 22.144], [9.653, 4.279, 18.865], [0.294, 9.403, 19.589], [5.689, 5.847, 19.5], [6.761, 10.21, 15.554], [2.935, 2.463, 21.857], [2.938, 5.962, 21.855], [8.164, 0.611, 18.519], [5.708, 0.714, 23.617], [1.824, 0.712, 22.14], [2.873, 4.076, 18.108], [8.758, 8.467, 11.548], [8.186, 9.463, 21.861], [1.826, 7.712, 22.141], [6.872, 0.876, 20.049], [8.517, 7.71, 23.669], [0.458, 7.714, 23.613], [7.074, 4.212, 22.141], [9.301, 9.433, 18.193], [1.572, 5.696, 15.351], [0.159, 2.502, 19.383], [5.276, 2.505, 14.817], [9.663, 5.254, 11.302], [8.109, 7.856, 18.7], [0.425, 7.592, 15.186], [0.661, 1.371, 16.178], [6.065, 7.834, 11.757], [8.244, 2.488, 14.667], [10.12, 8.461, 16.544], [3.024, 0.833, 18.318], [0.42, 1.381, 11.879], [9.783, 6.742, 17.782], [5.254, 1.486, 11.778], [1.912, 9.318, 14.642], [1.553, 2.464, 17.926], [6.791, 4.12, 20.003], [4.369, 7.544, 19.43], [5.841, 7.62, 15.925], [9.633, 1.755, 17.506], [10.284, 4.895, 15.856], [5.273, 4.087, 13.879], [4.089, 2.338, 17.939], [3.804, 9.597, 18.044], [7.045, 5.066, 16.111]]}, "structure_after_r2SCAN": {"cell_angstrom": [10.5, 10.5, 29.0], "elements": "Si O Si O O Si Si O Si O O O O Si O Si O O O O Si O Si O O Si Si Si O O O O Si O O Si O O O Si O O O Si O Si O O O O O O O Si Si O O O O O O O Si Si Si O Si O O Si O O O Hf O O O Hf Hf O Hf O O O O O O O O O O Hf O O O Hf O O O Hf O O O O O Hf O O O Hf O Hf O Hf Hf O Hf O O O O O Hf Hf O Hf Hf O O O Hf O Hf Hf O O Hf O O O Hf O Hf Hf O Ti Ti O Ti O O Ti Ti Pr O O Pr O O O O O O Ti O O O", "tags": "00001100011011111111101000011110101011010100110101001100111000000000110012211121221212212221111111212211222122122122121112221111221221122122211111111111111111111111111", "positions_angstrom": [[4.75, 7.036, 8.677], [2.42, 5.132, 5.931], [0.911, 1.338, 6.196], [9.968, 1.146, 5.427], [7.99, 2.151, 11.987], [8.011, 6.312, 9.056], [4.015, 5.354, 6.309], [6.361, 6.863, 8.887], [9.177, 10.267, 5.86], [0.872, 8.74, 10.142], [4.062, 9.607, 11.684], [8.077, 5.046, 8.03], [4.346, 4.36, 12.296], [8.286, 3.29, 13.119], [8.096, 5.657, 10.601], [10.438, 8.437, 11.516], [2.673, 4.916, 10.624], [7.662, 8.219, 13.7], [2.638, 1.277, 11.352], [3.641, 7.007, 12.354], [1.654, 4.843, 9.372], [4.184, 5.686, 7.918], [4.52, 8.054, 11.449], [8.884, 2.545, 8.142], [4.571, 6.675, 5.521], [6.017, 2.934, 6.284], [1.333, 4.062, 6.525], [7.267, 8.536, 15.24], [0.586, 9.501, 12.546], [7.068, 1.929, 17.441], [4.511, 0.705, 9.448], [9.097, 10.41, 7.5], [3.129, 5.408, 12.118], [2.568, 8.235, 5.54], [9.662, 3.961, 12.575], [8.727, 3.839, 7.168], [7.117, 10.289, 12.189], [7.026, 1.129, 9.795], [7.56, 3.459, 6.079], [7.445, 8.723, 12.191], [10.188, 4.301, 6.531], [4.975, 5.496, 14.643], [1.618, 2.688, 5.69], [0.97, 7.788, 8.893], [1.702, 6.403, 8.904], [6.864, 1.162, 11.401], [4.386, 8.223, 7.617], [2.017, 5.238, 13.257], [6.209, 0.022, 7.536], [9.879, 0.877, 9.953], [0.701, 8.116, 7.358], [10.209, 9.089, 5.34], [0.216, 4.457, 10.029], [4.065, 0.682, 11.03], [6.171, 10.5, 5.906], [0.667, 1.459, 7.796], [9.438, 7.123, 9.009], [7.082, 4.343, 13.086], [4.048, 7.539, 10.003], [5.818, 1.536, 5.444], [7.659, 10.104, 5.33], [1.819, 3.884, 8.046], [4.148, 8.184, 5.994], [5.887, 1.155, 8.645], [1.2, 8.951, 6.054], [4.926, 4.071, 5.891], [9.696, 1.158, 8.386], [5.078, 9.391, 5.404], [0.124, 6.84, 11.812], [5.866, 5.944, 15.919], [1.77, 10.483, 6.066], [5.759, 2.565, 7.854], [2.921, 4.137, 15.869], [4.696, 2.309, 22.929], [0.696, 9.312, 21.34], [2.057, 5.764, 17.745], [1.419, 8.604, 17.465], [5.566, 9.253, 19.262], [7.362, 7.559, 21.826], [1.928, 0.42, 19.414], [4.699, 5.807, 22.928], [3.553, 0.559, 23.35], [2.547, 0.343, 16.164], [5.995, 7.557, 23.298], [7.062, 7.607, 19.785], [0.698, 5.811, 21.34], [5.946, 9.311, 21.342], [7.13, 9.297, 18.007], [0.743, 4.059, 23.295], [8.472, 2.309, 21.537], [8.474, 5.809, 21.535], [9.007, 4.904, 16.869], [7.609, 6.06, 18.034], [10.686, 9.981, 15.516], [1.754, 4.017, 19.633], [0.592, 5.882, 19.2], [8.504, 7.997, 16.123], [9.863, 0.652, 19.63], [8.802, 4.059, 23.348], [6.881, 1.61, 15.486], [5.944, 2.31, 21.342], [3.554, 7.56, 23.35], [4.95, 5.762, 17.272], [1.884, 7.563, 19.673], [0.693, 2.308, 21.337], [9.948, 2.308, 22.925], [3.552, 4.06, 23.353], [4.612, 0.603, 19.461], [5.994, 4.058, 23.298], [9.951, 9.308, 22.928], [4.592, 4.117, 19.234], [9.947, 5.808, 22.925], [0.746, 0.56, 23.297], [3.192, 7.522, 17.69], [2.111, 4.059, 21.824], [3.224, 9.31, 21.538], [5.796, 2.359, 19.191], [5.947, 5.808, 21.341], [0.92, 1.681, 14.284], [3.049, 7.295, 15.685], [9.764, 7.563, 19.697], [8.805, 0.561, 23.352], [4.698, 9.309, 22.927], [7.361, 0.559, 21.827], [9.905, 4.138, 18.582], [0.576, 9.255, 19.283], [5.946, 5.717, 19.209], [6.975, 10.139, 15.36], [3.222, 2.31, 21.539], [3.225, 5.808, 21.538], [8.434, 0.472, 18.229], [5.994, 0.561, 23.299], [2.111, 0.558, 21.823], [3.117, 3.904, 17.796], [8.822, 8.596, 11.362], [8.473, 9.309, 21.544], [2.113, 7.559, 21.824], [7.135, 0.718, 19.742], [8.804, 7.556, 23.352], [0.745, 7.56, 23.296], [7.36, 4.059, 21.824], [9.574, 9.304, 17.918], [1.776, 5.573, 15.198], [0.414, 2.366, 19.091], [5.412, 2.442, 14.601], [9.72, 5.331, 11.278], [8.38, 7.719, 18.396], [0.651, 7.445, 14.93], [0.891, 1.238, 15.943], [6.127, 7.944, 11.624], [8.369, 2.492, 14.539], [10.377, 8.34, 16.27], [3.292, 0.662, 17.993], [0.472, 1.405, 11.864], [9.987, 6.591, 17.492], [5.308, 1.503, 11.753], [2.196, 9.156, 14.41], [1.813, 2.286, 17.634], [7.056, 3.976, 19.69], [4.629, 7.415, 19.213], [6.059, 7.568, 15.721], [9.882, 1.642, 17.241], [10.479, 4.756, 15.625], [5.397, 4.051, 13.695], [4.351, 2.175, 17.612], [4.074, 9.424, 17.753], [7.185, 4.967, 15.866]]}, "notes_on_the_results": {"known_limit": "Where our DFT code holds a lanthanide's 4f shell in the core, it uses pslibrary's PAW files with an added f projector. That projector was set by agreement with VASP, so a repeat in VASP isn't wholly independent. "}, "run_times": ["melt and quench of 2 cells with the learned potential PET-MAD, 64 runs (167 atoms): 2,218 to 6,392 s each on 4 vCPUs (AMD EPYC, Intel Xeon).", "r²SCAN relaxation in our DFT code, 128 runs (167 atoms): 130 to 1,013 s each on 16 vCPUs (AMD EPYC, Intel Xeon).", "HSE06 single point in our DFT code, 4 runs (167 atoms): 500 to 757 s each on 16 vCPUs (AMD EPYC)."]}